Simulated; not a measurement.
{"layers_of": "SiH", "formula": "SiH", "series": "Only the coverage changes.", "face": "PtSi(011)", "about": "Part of a network of reactions for the thermal atomic layer deposition of PtSi on itself. The slab was cut from the crystal at rev-vdW-DF2's lattice (a = 5.657, b = 3.626, c = 5.967 Å), and is 8.2 Å thick, with its lowest 50% of atoms held and Si outermost. In rev-vdW-DF2 it had the lowest surface energy of 37 endings of 9 low-index faces that aren't polar, each in its smallest cell, at chemical potentials midway between those of the film's equilibria with its two neighbouring solids. In rev-vdW-DF2's tests of this slab with Cl, CO and an adatom, a finer k-mesh than the energies' moved an energy of adsorption by up to 0.02 eV (1.4%), and more held layers by 0.11 eV (9.7%), where the percentages are of those energies' mean size.", "method": "Plane-wave PAW DFT in our DFT code. rev-vdW-DF2 made the structures and vibrations, from starts that learned potentials proposed, and r²SCAN+rVV10, optB88-vdW and RPBE are single points on those structures. optB88-vdW is close kin to rev-vdW-DF2, so their agreement shows little. RPBE has no dispersion, so it binds large fragments too weakly, to the slab and to each other. A star marks what is adsorbed. Energies are electronic, with no zero-point energy unless they say so. PET-MAD ran with D3 dispersion. The slab is Pt48Si48, with its lowest 48 atoms held, in a cell of 1.58 nm² by 25 Å, with a dipole correction. Its k-mesh is 2×2 shifted for structures and 2×2 shifted for energies, which are extrapolated from a Gaussian smearing of 0.2 eV. Each energy had a search for lower electronic states. rev-vdW-DF2's also tested for a magnet, and the other methods have spin only where it found one. Each layer is the lowest that was found with every copy whole and touching the slab, and with no atom of the slab over about 1.8 Å from its site. It has to repeat with the cell, so an order that doesn't fit is missed. Copies may not come within bonding distance, of about 1.25 single bonds, except by metal, Si or B atoms, or as bare P. Nothing here tests a layer against breaking up, or against a compound of the film.", "known_errors": ["Against 9 binding energies of H, O and small molecules on Ru, Rh and Ir, derived from measurements, the mean absolute error was 0.33 eV (29% of the mean size) in rev-vdW-DF2, 0.49 (43%) in r²SCAN+rVV10, 0.33 (29%) in optB88-vdW and 0.29 (25%) in RPBE. In rev-vdW-DF2, all of them were too strong. RPBE's error is mostly that of NH₃ and two alkanes, which it binds too weakly or not at all. In rev-vdW-DF2, 7 differences between them of over 0.2 eV (0.61 on average) were 25% off, and 100% had the right sign. So rev-vdW-DF2 missed our pass mark (0.2 eV and 25%, with differences under 50% off and 85% right in sign). Trends between faces are barely tested. No measured case had a halogen, a precursor or a large ligand, or was on Mo or a compound.", "Against the 7 densest layers seen in vacuum on Ru and Rh, the mean absolute error was 0.10 of a layer (17% of the mean size) in rev-vdW-DF2, 0.14 (23%) in r²SCAN+rVV10, 0.10 (17%) in optB88-vdW and 0.08 (14%) in RPBE. Ours end where one more molecule binds by under 30 kT, partly at assumed temperatures, and Cl's and Br's were 56% and 31% too dense in rev-vdW-DF2, though slow sticking may limit the measured ones. Against 2 measured falls of binding with coverage on Ru, the mean absolute error was 0.18 eV (41% of the mean size) in rev-vdW-DF2, 0.15 (34%) in r²SCAN+rVV10, 0.18 (40%) in optB88-vdW and 0.07 (16%) in RPBE. So rev-vdW-DF2 met our pass mark (20% in the layers, and 0.2 eV and 50% in the falls). No measured case was of a large ligand, or on Mo or a compound.", "For 42 random fragments and faces, a search twice as long from another seed differed by 0.010 eV a copy on average over 216 counts (4% of their mean change with coverage), and 0.24 at worst, where no atom of the slab had moved by over 0.8 Å. Where one had, it was 0.037 eV a copy on average over 69 counts (11% of their mean change with coverage), and 0.23 at worst.", "In 54 random cases with no spin in the narrower cells, VASP's r²SCAN+rVV10 gave the changes in a copy's mean energy with coverage within 0.011 eV of this program's on average (2.4% of their mean size), and 0.05 eV at worst."], "search": "At each count the learned potential PET-MAD began 64 to 112 relaxations, of ordered and random arrangements and of changes to the lowest. Another learned potential also ranked the lowest, with short anneals. DFT relaxed up to 4 of each count, and a lower one may exist.", "reaction": "SiH4(g) → SiH* + 1.5 H2(g)", "how_to_read": "A further copy's energy is the mean for those added since the row before. Structures have z from the clean slab's highest atom. Distances between copies leave out H. Only the last listed copy vibrates, with everything else still, and it needn't be a typical one.", "clean_face_in_rev-vdW-DF2": {"sides_Å": [[13.3, 0.0], [-5.96, 11.88]], "repeats_of_its_smallest_cell": 4, "work_function_eV": 5.07, "highest_atoms_Å": "Si 3.23 7.17 -1.88; Si -1.58 10.14 -1.88; Si 8.04 4.20 -1.88; Si -0.44 1.22 -1.88; Si 4.39 10.55 -1.88; Si 5.53 1.64 -1.88; Si 9.20 7.59 -1.88; Si 0.72 4.61 -1.88; Pt 5.21 8.37 -1.12; Pt 0.40 11.34 -1.12; Pt 10.02 5.40 -1.12; Pt 1.54 2.43 -1.12; Pt 10.53 0.98 -1.12; Pt 5.72 3.95 -1.12; Pt -3.91 9.89 -1.12; Pt 0.90 6.92 -1.12; Pt 7.83 1.90 -0.97; Pt 3.02 4.87 -0.96; Pt 6.69 10.82 -0.96; Pt -1.80 7.84 -0.97; Pt 2.43 9.34 -0.97; Pt 3.58 0.42 -0.97; Pt 7.24 6.37 -0.97; Pt -1.24 3.40 -0.97; Si 0.15 9.08 0.00; Si 1.30 0.17 0.00; Si 4.96 6.11 0.00; Si 9.77 3.14 0.00; Si 2.66 11.63 0.00; Si 3.81 2.72 0.00; Si 7.48 8.66 0.00; Si -1.00 5.69 -0.01"}, "layers": [{"copies": 1, "per_nm²": 0.6, "each_further_copy_eV": {"rev-vdW-DF2": -0.28, "r²SCAN+rVV10": -0.24, "optB88-vdW": -0.19, "RPBE": 0.08, "range": "0.36 eV, 182% of their mean size (0.09 eV without RPBE)", "signs": "differ, but only by RPBE's"}, "in_rev-vdW-DF2": {"copies_by_their_bonds": {"Si to 2 Pt and 1 Si": 1}, "bonds_to_the_slab_Å": {"Si–Pt": "2.42 to 2.46", "Si–Si": "2.39"}, "mean_bader_charge_e": 0.57, "work_function_eV": 4.95, "largest_move_of_a_slab_atom_Å": 0.3, "the_last_copy's_wavenumbers_cm-1": "169 288 291 449 577 2068", "structure_Å": "Si -3.49 8.68 0.84; H -3.20 9.50 2.07"}}, {"copies": 4, "per_nm²": 2.5, "each_further_copy_eV": {"rev-vdW-DF2": -0.53, "r²SCAN+rVV10": -0.59, "optB88-vdW": -0.44, "RPBE": -0.24, "range": "0.35 eV, 78% of their mean size (0.15 eV without RPBE)", "signs": "agree"}, "mean_of_all_copies_eV": {"rev-vdW-DF2": -0.47, "r²SCAN+rVV10": -0.5, "optB88-vdW": -0.37, "RPBE": -0.16}, "in_rev-vdW-DF2": {"copies_by_their_bonds": {"Si to 1 Pt and 1 Si": 2, "Si to 2 Pt and 1 Si": 1, "Si to 1 Si": 1}, "bonds_to_the_slab_Å": {"Si–Pt": "2.47 to 2.59", "Si–Si": "2.27 to 2.88"}, "to_the_nearest_other_copy_Å": "2.36 to 2.39", "contacts_of_bonding_length_between_copies": {"Si–Si": 3}, "mean_bader_charge_e": 0.28, "work_function_eV": 4.81, "largest_move_of_a_slab_atom_Å": 0.19, "the_last_copy_is_bonded": "Si to 1 Pt and 1 Si", "the_last_copy's_wavenumbers_cm-1": "187 288 354 466 573 2114", "structure_Å": "Si 2.51 6.02 1.38; H 3.19 5.37 2.55; Si 3.70 8.06 0.98; H 4.29 8.79 2.15; Si 0.17 6.14 1.91; H -0.25 5.42 3.16; Si -1.03 8.14 1.54; H -1.86 8.81 2.58"}}, {"copies": 8, "per_nm²": 5.1, "each_further_copy_eV": {"rev-vdW-DF2": -0.42, "r²SCAN+rVV10": -0.47, "optB88-vdW": -0.35, "RPBE": -0.1, "range": "0.37 eV, 110% of their mean size (0.12 eV without RPBE)", "signs": "agree"}, "mean_of_all_copies_eV": {"rev-vdW-DF2": -0.44, "r²SCAN+rVV10": -0.48, "optB88-vdW": -0.36, "RPBE": -0.13}, "in_rev-vdW-DF2": {"copies_by_their_bonds": {"Si to 1 Si": 3, "Si to 1 Pt": 2, "Si to 2 Pt": 1, "Si to 1 Pt and 2 Si": 1, "Si to 1 Pt and 1 Si": 1}, "bonds_to_the_slab_Å": {"Si–Pt": "2.38 to 2.58", "Si–Si": "2.29 to 2.35"}, "to_the_nearest_other_copy_Å": "2.31 to 5.11", "contacts_of_bonding_length_between_copies": {"Si–Si": 6}, "mean_bader_charge_e": 0.23, "work_function_eV": 4.51, "largest_move_of_a_slab_atom_Å": 0.33, "the_last_copy_is_bonded": "Si to 1 Pt", "the_last_copy's_wavenumbers_cm-1": "250 259 379 576 639 2084", "structure_Å": "Si 2.36 5.14 1.59; H 2.56 3.92 2.45; Si 3.93 8.75 1.07; H 4.64 9.77 1.91; Si 4.08 6.65 2.09; H 4.84 6.72 3.39; Si 8.49 1.77 1.41; H 7.41 2.16 2.39; Si 0.19 5.96 2.02; H -0.46 5.27 3.18; Si -4.17 9.28 1.28; H -4.45 10.37 2.28; Si -0.33 8.28 2.20; H 0.02 8.98 3.48; Si -2.50 7.70 1.54; H -2.99 6.46 2.22"}}, {"copies": 12, "per_nm²": 7.6, "each_further_copy_eV": {"rev-vdW-DF2": -0.49, "r²SCAN+rVV10": -0.43, "optB88-vdW": -0.39, "RPBE": -0.08, "range": "0.41 eV, 118% of their mean size (0.10 eV without RPBE)", "signs": "agree"}, "mean_of_all_copies_eV": {"rev-vdW-DF2": -0.46, "r²SCAN+rVV10": -0.47, "optB88-vdW": -0.37, "RPBE": -0.11}, "in_rev-vdW-DF2": {"copies_by_their_bonds": {"Si to 1 Si": 4, "Si to 1 Pt and 1 Si": 3, "Si to 2 Pt and 1 Si": 3, "Si to 2 Pt": 1, "Si to 1 Pt": 1}, "bonds_to_the_slab_Å": {"Si–Pt": "2.48 to 2.91", "Si–Si": "2.28 to 2.85"}, "to_the_nearest_other_copy_Å": "2.37 to 2.39", "contacts_of_bonding_length_between_copies": {"Si–Si": 10}, "mean_bader_charge_e": 0.24, "work_function_eV": 4.6, "largest_move_of_a_slab_atom_Å": 0.36, "the_last_copy_is_bonded": "Si to 2 Pt and 1 Si", "the_last_copy's_wavenumbers_cm-1": "177 268 296 512 603 2076", "structure_Å": "Si 6.45 2.83 1.29; H 5.79 3.70 2.34; Si 3.70 12.33 2.00; H 3.31 11.58 3.25; Si 6.05 12.07 1.43; H 6.69 11.34 2.59; Si -2.67 7.34 1.45; H -2.47 5.94 2.02; Si 0.34 6.21 2.06; H -0.05 5.37 3.24; Si 8.25 7.28 1.42; H 7.56 7.02 2.73; Si 3.72 8.16 1.02; H 4.34 8.91 2.17; Si 0.03 2.13 1.04; H 0.66 2.88 2.19; Si 2.64 6.08 1.47; H 3.38 5.45 2.62; Si -0.64 8.37 2.20; H -0.39 9.16 3.46; Si 8.78 2.67 1.94; H 9.16 3.51 3.14; Si 5.21 0.82 1.04; H 4.74 0.11 2.28"}}, {"copies": 16, "per_nm²": 10.1, "each_further_copy_eV": {"rev-vdW-DF2": -0.43, "r²SCAN+rVV10": -0.45, "optB88-vdW": -0.39, "RPBE": 0.01, "range": "0.46 eV, 144% of their mean size (0.06 eV without RPBE)", "signs": "too near zero to tell"}, "mean_of_all_copies_eV": {"rev-vdW-DF2": -0.45, "r²SCAN+rVV10": -0.46, "optB88-vdW": -0.38, "RPBE": -0.08}, "in_rev-vdW-DF2": {"copies_by_their_bonds": {"Si to 1 Si": 8, "Si to 1 Pt": 6, "Si to 2 Pt": 2}, "bonds_to_the_slab_Å": {"Si–Pt": "2.50 to 2.89", "Si–Si": "2.31 to 2.34"}, "to_the_nearest_other_copy_Å": "2.36 to 2.40", "contacts_of_bonding_length_between_copies": {"Si–Si": 16}, "mean_bader_charge_e": 0.19, "work_function_eV": 4.69, "largest_move_of_a_slab_atom_Å": 0.33, "the_last_copy_is_bonded": "Si to 1 Pt", "the_last_copy's_wavenumbers_cm-1": "221 264 319 532 631 2052", "structure_Å": "Si 6.58 2.86 1.32; H 5.98 3.75 2.38; Si 12.64 2.28 1.46; H 12.06 3.02 2.64; Si 3.55 12.20 2.04; H 3.09 11.45 3.25; Si 5.83 11.92 1.40; H 6.42 11.11 2.53; Si 3.69 1.77 2.07; H 4.11 2.57 3.27; Si -3.95 6.57 1.36; H -3.35 5.77 2.48; Si 5.06 7.16 2.10; H 4.75 6.32 3.30; Si -0.12 6.26 2.04; H -0.58 5.51 3.25; Si 7.35 7.71 2.07; H 7.77 8.51 3.27; Si 3.01 8.22 1.46; H 2.43 8.96 2.64; Si 1.39 1.22 2.10; H 1.08 0.38 3.30; Si -0.77 8.55 2.01; H -0.36 9.35 3.21; Si 2.16 5.98 1.40; H 2.75 5.17 2.53; Si -3.04 8.80 1.32; H -3.64 9.70 2.38; Si 8.86 2.60 2.01; H 9.27 3.40 3.21; Si 5.68 0.63 1.36; H 6.28 -0.17 2.48"}}, {"copies": 18, "per_nm²": 11.4, "each_further_copy_eV": {"rev-vdW-DF2": 0.26, "r²SCAN+rVV10": 0.28, "optB88-vdW": 0.41, "RPBE": 0.81, "range": "0.55 eV, 125% of their mean size (0.15 eV without RPBE)", "signs": "agree"}, "mean_of_all_copies_eV": {"rev-vdW-DF2": -0.37, "r²SCAN+rVV10": -0.38, "optB88-vdW": -0.29, "RPBE": 0.02}, "in_rev-vdW-DF2": {"copies_by_their_bonds": {"Si to 1 Pt": 8, "Si to 1 Si": 8, "Si to 2 Pt": 2}, "bonds_to_the_slab_Å": {"Si–Pt": "2.43 to 2.80", "Si–Si": "2.32 to 2.39"}, "to_the_nearest_other_copy_Å": "2.28 to 2.37", "contacts_of_bonding_length_between_copies": {"Si–Si": 18}, "mean_bader_charge_e": 0.19, "work_function_eV": 4.55, "largest_move_of_a_slab_atom_Å": 0.43, "the_last_copy_is_bonded": "Si to 1 Pt", "the_last_copy's_wavenumbers_cm-1": "251 271 369 547 632 2074", "structure_Å": "Si 6.74 2.90 1.26; H 6.01 3.75 2.28; Si 12.28 2.60 1.43; H 11.57 3.34 2.53; Si 3.64 12.26 2.00; H 3.21 11.51 3.24; Si 5.95 12.15 1.47; H 6.63 11.68 2.74; Si 4.10 1.46 2.08; H 4.42 2.28 3.30; Si -3.53 6.54 1.32; H -2.75 5.84 2.41; Si 5.63 6.59 2.34; H 5.23 5.95 3.63; Si -0.03 6.31 2.01; H -0.46 5.57 3.24; Si 7.77 7.40 2.08; H 8.09 8.23 3.30; Si 1.24 2.75 1.65; H 1.89 3.88 2.38; Si 4.91 8.69 1.65; H 5.56 9.82 2.38; Si 2.65 8.54 1.43; H 1.94 9.28 2.53; Si 1.96 0.65 2.34; H 1.56 0.00 3.63; Si -0.67 8.62 2.00; H -0.26 9.43 3.20; Si 2.28 6.21 1.47; H 2.97 5.74 2.74; Si -2.89 8.85 1.26; H -3.62 9.70 2.28; Si 8.96 2.68 2.00; H 9.37 3.49 3.20; Si 6.10 0.59 1.32; H 6.88 -0.10 2.41"}}, {"copies": 19, "per_nm²": 12.0, "each_further_copy_eV": {"rev-vdW-DF2": 0.63, "r²SCAN+rVV10": 0.7, "optB88-vdW": 0.89, "RPBE": 1.02, "range": "0.39 eV, 48% of their mean size (0.26 eV without RPBE)", "signs": "agree"}, "mean_of_all_copies_eV": {"rev-vdW-DF2": -0.32, "r²SCAN+rVV10": -0.32, "optB88-vdW": -0.23, "RPBE": 0.07}, "in_rev-vdW-DF2": {"copies_by_their_bonds": {"Si to 1 Si": 8, "Si to 1 Pt": 6, "Si to 1 Pt and 1 Si": 4, "Si to 2 Pt and 1 Si": 1}, "bonds_to_the_slab_Å": {"Si–Pt": "2.39 to 2.56", "Si–Si": "2.34 to 2.91"}, "to_the_nearest_other_copy_Å": "2.28 to 2.37", "contacts_of_bonding_length_between_copies": {"Si–Si": 20}, "mean_bader_charge_e": 0.18, "work_function_eV": 4.42, "largest_move_of_a_slab_atom_Å": 0.44, "the_last_copy_is_bonded": "Si to 2 Pt and 1 Si", "the_last_copy's_wavenumbers_cm-1": "210 253 369 523 682 2057", "structure_Å": "Si 6.00 6.55 2.37; H 5.61 6.36 3.81; Si 8.02 7.67 1.92; H 8.14 8.51 3.16; Si 12.57 2.46 1.46; H 11.83 3.13 2.59; Si 0.19 6.10 2.13; H -0.20 5.28 3.32; Si -2.26 9.16 1.58; H -3.45 9.17 2.49; Si 5.09 8.55 1.50; H 5.82 9.59 2.30; Si 5.19 2.72 1.99; H 4.66 2.64 3.39; Si -0.24 8.42 2.40; H 0.35 9.05 3.63; Si 3.96 12.03 2.05; H 3.52 11.26 3.26; Si 2.47 6.10 1.50; H 3.31 5.65 2.68; Si 6.21 12.00 1.46; H 6.95 11.41 2.63; Si 1.57 2.61 1.71; H 2.19 3.76 2.44; Si 2.82 8.44 1.44; H 2.31 9.20 2.63; Si 2.19 0.46 2.30; H 1.66 -0.11 3.59; Si -1.86 11.46 1.31; H -0.64 11.75 2.13; Si 7.18 1.56 1.56; H 7.16 0.21 2.23; Si 9.26 2.41 2.22; H 9.53 3.16 3.50; Si 6.44 4.54 1.25; H 7.93 4.47 1.46; Si 9.99 6.62 1.17; H 10.74 6.00 2.33"}}, {"copies": 20, "per_nm²": 12.7, "mean_of_all_copies_eV": {"rev-vdW-DF2": -0.07, "r²SCAN+rVV10": -0.04, "optB88-vdW": 0.02, "RPBE": 0.33}, "in_rev-vdW-DF2": {"copies_by_their_bonds": {"Si to 1 Si": 8, "Si to 1 Pt and 1 Si": 4, "Si to 1 Pt": 4, "Si to 2 Pt and 1 Si": 2, "Si to 1 Pt and 2 Si": 2}, "bonds_to_the_slab_Å": {"Si–Pt": "2.37 to 2.55", "Si–Si": "2.29 to 2.73"}, "to_the_nearest_other_copy_Å": "2.34 to 2.74", "contacts_of_bonding_length_between_copies": {"Si–Si": 20}, "mean_bader_charge_e": 0.15, "work_function_eV": 4.41, "largest_move_of_a_slab_atom_Å": 1.38, "the_last_copy_is_bonded": "Si to 1 Pt", "the_last_copy's_wavenumbers_cm-1": "246 288 390 577 634 1997", "structure_Å": "Si 2.16 11.82 2.43; H 3.18 11.86 3.55; Si -1.51 5.87 2.43; H -0.49 5.92 3.55; Si 6.30 11.05 2.48; H 5.92 10.84 3.93; Si 2.63 5.11 2.48; H 2.26 4.90 3.93; Si 8.62 5.42 0.94; H 9.35 6.28 1.95; Si -1.00 11.37 0.94; H -0.28 12.22 1.95; Si 1.30 9.59 2.39; H 0.73 9.32 3.75; Si -2.37 3.65 2.39; H -2.94 3.37 3.75; Si 0.60 0.87 2.22; H 0.93 1.15 3.68; Si 4.27 6.82 2.22; H 4.60 7.10 3.68; Si 2.96 1.22 1.66; H 3.71 0.88 2.94; Si 6.63 7.16 1.66; H 7.37 6.82 2.94; Si -4.10 9.33 1.22; H -3.71 10.51 2.09; Si 5.52 3.39 1.22; H 5.92 4.57 2.09; Si 0.99 6.30 1.32; H 0.65 7.57 2.07; Si 10.62 0.36 1.32; H 10.28 1.63 2.07; Si 7.38 2.07 1.76; H 8.19 3.01 2.63; Si -2.25 8.01 1.76; H -1.44 8.95 2.63; Si 3.28 8.79 1.43; H 4.32 9.80 1.88; Si -0.38 2.85 1.43; H 0.65 3.86 1.88"}}], "denser_layers": "With 21 copies PET-MAD's relaxations left no such layer: one of the slab's atoms left its site (12 starts); a copy broke up (11 starts); a copy rose out of contact with the slab (9 starts). DFT didn't try that count. Beyond 19 in the cell further copies bind over 3.5 eV more weakly than a lone one in rev-vdW-DF2, so those rows are forced packings. A real layer may saturate well before that, or take up more by rebuilding the face further.", "whether_the_methods_agree_on_further_copies": {"margin_eV": 0.05, "on_each_member's_sign": {"agree": 5, "disagree": 1, "too_close_to_tell": 1}, "on_each_pair's_order": {"agree": 16, "disagree": 0, "too_close_to_tell": 5}}, "doubts": ["Some of these results are doubtful; see the notes after them."], "notes_on_the_results": {"doubts": ["With 20 in the cell, atoms of the slab move by up to 1.4 Å, which the listed structures don't show. So those energies include a lifting of atoms or a rebuilding of the face, which wasn't searched for itself. They can lie several eV a cell above the lowest, so no further copy's energy is listed between such a row and the next."]}, "run_times": ["a search for a fragment's layers with the learned potential PET-MAD (144 atoms): 4,709 s on 16 vCPUs (AMD EPYC).", "anneals by molecular dynamics, and relaxations with a learned potential, and not DFT, 8 runs (98 to 136 atoms): 105 to 112 s each on one shared H100.", "relaxations with a learned potential, and not DFT, 8 runs (98 to 136 atoms): 1 to 2 s each on one shared H100.", "rev-vdW-DF2 relaxation of a slab in our DFT code, 31 runs (96 to 136 atoms): 43 to 430 s each on 16 vCPUs (AMD EPYC).", "rev-vdW-DF2 single point on a slab in our DFT code, with a search for lower electronic states, 10 runs (96 to 136 atoms): 25 to 483 s each on 16 vCPUs (AMD EPYC).", "r²SCAN+rVV10 single point on a slab in our DFT code, with a search for lower electronic states, 9 runs (96 to 136 atoms): 137 to 288 s each on 16 vCPUs (AMD EPYC, Intel Xeon).", "optB88-vdW single point on a slab in our DFT code, with a search for lower electronic states, 9 runs (96 to 136 atoms): 42 to 81 s each on 16 vCPUs (AMD EPYC).", "RPBE single point on a slab in our DFT code, with a search for lower electronic states, 9 runs (96 to 136 atoms): 25 to 59 s each on 16 vCPUs (AMD EPYC).", "rev-vdW-DF2 force constants of an adsorbate by finite differences in our DFT code, 8 runs (98 to 136 atoms): 275 to 511 s each on 16 vCPUs (AMD EPYC)."]}